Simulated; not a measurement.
{"formula": "V4W2Al3C3", "space_group": "C2/c", "property": "plasma frequency and Fermi velocity", "method": {"name": "r²SCAN", "program": "The DFT code and BoltzTraP2 26.3.1", "known_error": "In our tests on 28 metals, its plasma frequencies missed the measured ones by 13% in the median and were mostly too high, most of all in the magnets Fe and FeSn, at 1.7 and 2.6 times the measured."}, "notes": ["BoltzTraP2 interpolated the bands from 524 irreducible k-points. The sums over the Fermi surface are at 300 K, without spin–orbit coupling. The plasma frequency is Drude's, unscreened. All electrons are taken to have one mean free path λ, which isn't calculated. Correlations that make electrons heavier are left out."], "values": {"plasma_frequency_eV": 3.91, "rms_fermi_velocity_1e5_m_per_s": 4.13, "resistivity_times_mean_free_path_1e-16_ohm_m2": 13.9, "lowest_plasma_frequency_eV": 2.43, "highest_plasma_frequency_eV": 4.48, "resistivity_times_mean_free_path_along_best_axis_1e-16_ohm_m2": 10.9, "resistivity_times_mean_free_path_along_worst_axis_1e-16_ohm_m2": 29.9}, "structure": {"cell": {"a": 8.792, "b": 5.076, "c": 13.54, "beta": 102.5}, "sites": [["V", "8f", 0.1118, 0.0833, 0.0857], ["V", "8f", 0.2215, 0.0835, 0.4143], ["W", "8f", 0.0538, 0.4165, 0.9108], ["Al", "4e", 0, 0.9268, 0.25], ["Al", "8f", 0.1718, 0.4116, 0.25], ["C", "4c", 0.25, 0.25, 0], ["C", "8f", 0.0855, 0.2436, 0.5]], "relaxed_in": "r²SCAN", "starting_structure": "a calculated one from the Open Quantum Materials Database"}, "ground_state": {"method": "r²SCAN", "program": "dft", "energy_above_hull_meV_per_atom": 40, "magnetic_order": "none"}, "notes_on_the_results": {"notes": ["The plasma frequency is 4.48 eV along b, 4.46 along a and 2.43 normal to the ab plane, with a root mean square of 3.91. On their own k-mesh, these sums have 0.42 states per eV and atom at the Fermi level.", "The resistivity times λ is 10.9 × 10⁻¹⁶ Ω m² along a, 11.0 along b and 29.9 normal to the ab plane, with a harmonic mean of 13.9."]}, "run_times": {"this_property": ["r²SCAN single point with band energies, 5 runs (24 atoms, 160 k-points): from 16 s (bands at 70 k-points) to 55 s (bands at 524 k-points) on 16 vCPUs (AMD EPYC), summing to 2.9 min.", "BoltzTraP2, band interpolation and Boltzmann transport, 3 runs (24 atoms, 11 bands): from 4 s (70 irreducible k-points) to 4 s (524 irreducible k-points) on 4 vCPUs (Intel Xeon), summing to 12 s.", "Together these used 48 vCPU-minutes."]}}